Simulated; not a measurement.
{"formula": "NiF2", "space_group": "P4_2/mnm", "property": "relaxed structure and ground state", "method": {"name": "r²SCAN+U (U = 2.4 eV on Ni)", "program": "dft", "in_general": "The crystal is relaxed with density functional theory in a plane-wave PAW code, using r²SCAN+U, with spin. That is r²SCAN, a meta-GGA functional, with Dudarev's U of 1.4 eV on Ti, 1 eV on V, 1 eV on Cr, 1.7 eV on Mn, 2.5 eV on Fe, 2.3 eV on Co, 2.4 eV on Ni, 2.7 eV on Mo and 3 eV on W. DFT starts from a learned potential's guess (PET-MAD or PET-OMat) where that lies near the starting structure, and from the starting structure too where the guess goes far. A few collinear magnetic orders are tried wherever a moment survives, and the relaxation keeps the starting symmetry unless such an order, or an order of the orbitals, lowers it. All this is at 0 K, for perfectly ordered crystals, without zero-point energy, spin–orbit coupling or long-range dispersion forces. Each U acts on the metal's d orbitals, made orthogonal to its neighbours' orbitals. Shinagawa et al. fitted the values to oxides' enthalpies and cathodes' voltages (2026, arXiv:2611.35542), and we refitted V's and Fe's to measured enthalpies, since theirs act on other orbitals and are too strong on these. With a U the d electrons can settle in several states, so the DFT code searches for the lowest within the cell. Where its orbitals have less symmetry than the crystal, the atoms are free to follow. Bonding puts some charge into orbitals that are formally empty, most often under 0.4 of an electron for each orbital and spin, but up to about 0.75 in those that point at the anions around trivalent or tetravalent Mn or Ni. So a d shell's printed occupations add up to more than its ion's count, by about 0.3 for a divalent ion in an oxide, 1 for a trivalent one, 2 for a tetravalent one, and 2 to 4.5 where it is formally empty.", "caveats": ["The reference energies of O₂, F₂, Cl₂ and each metal with a U, and most values of U, were fitted to measured formation enthalpies, which may have included this crystal's."]}, "values": {"volume_Å3_per_atom": 11.13, "density_g_per_cm3": 4.81, "formation_energy_eV_per_atom": -2.309, "band_gap_eV": 4.77, "least_direct_gap_eV": 4.77, "magnetic_order": "antiferromagnetic", "net_spin_moment_μB_per_formula_unit": 0.0, "largest_atomic_spin_moment_μB": 1.75}, "structure": {"cell": {"a": 4.663, "c": 3.072}, "sites": [["Ni", "2a", 0, 0, 0], ["F", "4f", 0.303, 0.303, 0]], "relaxed_in": "r²SCAN+U (U = 2.4 eV on Ni)", "starting_structure": "a measured one from the Crystallography Open Database", "before_relaxation": {"space_group": "P4_2/mnm", "cell": {"a": 4.65, "c": 3.084}, "sites": [["Ni", "2a", 0, 0, 0], ["F", "4f", 0.3036, 0.3036, 0]]}}, "measured": ["Measured at an unlisted temperature: a = 4.650 Å and c = 3.084 Å (Costa et al., Acta Crystallographica B, 1993; COD 2100985). The relaxed volume is 0.2% larger. In the measured cell, the relaxed fractional coordinates put every atom within 0.01 Å of its measured place."], "notes_on_the_results": {"notes": ["Relaxed NiF₂: space group P4_2/mnm, 6 atoms in the primitive cell, 11.13 Å³ per atom, 4.81 g/cm³", "Neighbours: Ni has 6 F (2 at 2.00 and 4 at 2.01 Å) [NiF₆ octahedron, angles 80 to 100°]. F has 3 Ni (1 at 2.00 and 2 at 2.01 Å). The shortest Ni–Ni distance is 3.07 Å.", "Formation energy: −2.309 eV per atom, from Ni's fitted energy and F₂'s fitted energy.", "Magnetism: antiferromagnetic, with no net moment. Spins are parallel out to 3.07 Å, and opposed in all of the Ni–Ni pairs at 3.64 Å and in none at 4.66 Å. The spins form alternating (100) layers, 2.3 Å apart. The moments within atomic spheres, whose radii are about 0.4 of each atom's shortest bond and so grow with it, are Ni ±1.75 μB.", "This is the lowest state found from ten collinear starts. On the structure relaxed from parallel spins, rougher runs with fewer k-points give the states these energies in meV per Ni, by the share of Ni–Ni pairs that are opposed: this order (none at 3.08 Å, all at 3.64 Å and none at 4.66 Å), −19.9; half at 3.08 Å, 3/4 at 3.64 Å and none at 4.66 Å, −15.5; all at 3.08 Å, half at 3.64 Å and half at 4.66 Å, −11.0; none at 3.08 Å, half at 3.64 Å and half at 4.66 Å, −10.7; parallel, 0. With each relaxed and with the full k-points, this state lies 20 meV per Ni below parallel spins. The list leaves out further states, from −10.7 up.", "Occupations of the d shells' natural orbitals, out of 1 for each spin, with U = 2.4 eV on Ni: Ni, majority 1.00 × 5 and minority 1.00 × 3, 0.10 × 2.", "Band gap (r²SCAN+U): 4.77 eV, direct, at M. The valence bands are as high at Γ, to within 0.01 eV."]}, "run_times": {"this_calculation": ["r²SCAN+U single point, 16 runs: from 4 s (6 atoms, 126 k-points, spin-polarised, light settings) to 23 s (24 atoms, 32 k-points, spin-polarised, light settings) on 4 vCPUs (AMD EPYC), summing to 2.6 min.", "r²SCAN+U relaxation (6 atoms, 128 k-points, spin-polarised, 4 steps): 15 s on 4 vCPUs (AMD EPYC).", "r²SCAN+U relaxation (6 atoms, 512 k-points, spin-polarised, 4 steps): 21 s on 16 vCPUs (Intel Xeon).", "r²SCAN+U single point with band energies, 2 runs (6 atoms, 512 k-points, spin-polarised): 17 s (bands at 24 k-points) and 22 s (bands at 166 k-points) on 4 vCPUs (Intel Xeon).", "Together these used 20 vCPU-minutes."]}}